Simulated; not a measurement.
{"formula": "CuSb2Xe4F20", "space_group": "I-4", "property": "lattice thermal conductivity", "of": {"temperature_K": 300}, "method": {"name": "the phonons' Boltzmann equation with three-phonon, four-phonon and isotope scattering but none by spins, and wave-like tunnelling between branches, on forces from r²SCAN+rVV10", "program": "The DFT code, phono3py 4.13 and FourPhonon 1.3, with our own scripts for the force constants", "known_error": "In our tests near 300 K, some in PBEsol, crystals that were too anharmonic for this method or had imaginary modes came out at 0.3 to 4 times the measured value."}, "notes": ["The forces are those of the ferromagnetic state that was calculated, at 0 K. Heat that the spins carry is left out, and so is their scattering of phonons. That scattering would lower the lattice's part, above all where the spins are disordered. In our test at 300 K, MnF₂, MnO and MnTe, and NiO and Fe₂O₃ with a U, came out at 0.7 to 1.4 times their measured conductivities, but Cr₂O₃ at 3.4 times.", "An element's sites are numbered in the order in which the structure lists them.", "Wavevectors q are in the reciprocal axes of the conventional cell.", "The values leave out spin–orbit coupling.", "The remaining notes are on the crystal's structure and ground state.", "Without a U, the gap in r²SCAN+rVV10 of a compound with moments on an open d shell can be several times too narrow.", "r²SCAN+rVV10 can choose the wrong magnetic order, or give one to a crystal that really has none."], "caution": "Some of these results are doubtful; see the notes after them.", "structure": {"cell": {"a": 10.731, "c": 8.249}, "sites": [["Cu", "2a", 0, 0, 0], ["Sb", "2b", 0, 0, 0.5], ["Sb", "2c", 0, 0.5, 0.25], ["Xe", "8g", 0.1553, 0.2727, 0.8675], ["F", "4e", 0, 0, 0.2676], ["F", "4f", 0, 0.5, 0.0196], ["F", "8g", 0.0265, 0.1757, 0.0161], ["F", "8g", 0.0512, 0.1683, 0.503], ["F", "8g", 0.1176, 0.6312, 0.2558], ["F", "8g", 0.1361, 0.768, 0.7755]], "relaxed_in": "r²SCAN+rVV10", "starting_structure": "a measured one from the Crystallography Open Database"}, "values": {"conductivity_W_per_m_K": null}, "ground_state": {"method": "r²SCAN+rVV10", "program": "dft", "energy_above_hull_meV_per_atom": 0, "magnetic_order": "ferromagnetic", "kind_of_order_is_decided_in_this_method": false}, "notes_on_the_results": {"notes": ["The conductivity isn't settled, since at 300 K the calculated widths of its phonons are on average 39.1% of their frequencies, counting none as over 100%, and we trust this perturbation theory only up to 8%. Without four-phonon scattering, whose calculated rates are unsure once they are so high, the mean width would be 9.8%. The fitted force constants give no imaginary phonon.", "Much of the heat would pass by tunnelling between modes, which this method overestimates in a crystal of weakly bound layers, chains or molecules. The solution itself came to 0.66 W/(m K), as a mean over directions. That and the figures below may be far off, and count as no values. In our tests, crystals that were too anharmonic mostly came out at 0.4 to 0.9 times their measured conductivities, but CuI at 4 times. The force constants were fitted to the forces in 70 randomly displaced supercells, with Born charges found by perturbation theory with PBEsol+U, on the crystal as relaxed in that, with a U of 7 eV on Cu.", "By direction, the solution came to 0.73 W/(m K) in the plane of a and b, and 0.51 along c. The lowest isn't settled, since much of it is tunnelling between modes, which this method overestimates across weakly bound layers or chains. The middle principal value, 0.73, may be too high, since 97% of it is tunnelling between modes, which this method overestimates across weakly bound chains or molecules.", "The heat capacity is 1.99 MJ/(m³ K). In displacements as large as classical thermal motion's, the cubic forces are 18% of the harmonic ones. The strongest bonds set that figure, which says little of a loosely held atom. Over all the modes, most of which carry little heat, the phonons' widths are on average 39.1% of their frequencies, and would be 9.8% without four-phonon scattering. Four-phonon collisions make 60% of the scattering of those that carry the heat.", "Half of the heat is carried by phonons below 139 cm⁻¹, and nine tenths below 585, in a spectrum that reaches 669 and whose widest gap runs from 482 to 546. Half is carried by free paths of over 0.38 nm, in modes that hold 1.4% of the heat capacity. Half is carried by phonons that are faster than 1.0 km/s, and half by those that live longer than 0.48 ps. These medians follow whichever modes still carry the heat, so more scattering can raise them.", "By frequency, in steps of 100 cm⁻¹ from zero, the shares of the heat are 47, 6, 10, 2, 19, 6 and 10%. By branch, counted from the lowest at each wavevector, the first 6 carry 14, 10, 12, 1, 0 and 1%, and the other 75 together 62%.", "These are the 8 modes with the largest shares of the heat on this mesh of 250 wavevectors, each with its number of equivalent wavevectors, its frequency, speed and lifetime, and their joint share: branch 3 at q = (1/5, 0, 0), ×4, 13 cm⁻¹, 1.9 km/s, 1.7 ps, 6.3%; branch 3 at q = (1/5, 1/5, 0), ×4, 22 cm⁻¹, 2.1 km/s, 1.1 ps, 4.2%; branch 2 at q = (1/5, 0, 0), ×4, 10 cm⁻¹, 1.5 km/s, 1.2 ps, 2.7%; branch 1 at q = (0, 0, 1/5), ×2, 11 cm⁻¹, 1.2 km/s, 2.5 ps, 2.7%; branch 2 at q = (0, 0, 1/5), ×2, 11 cm⁻¹, 1.2 km/s, 2.5 ps, 2.7%; branch 1 at q = (1/5, 0, 1/5), ×8, 14 cm⁻¹, 1.2 km/s, 0.83 ps, 2.4%; branch 65 at q = (1/5, 0, 1/5), ×8, 466 cm⁻¹, 2.5 km/s, 0.42 ps, 2.4%; branch 1 at q = (1/5, 0, 0), ×4, 7 cm⁻¹, 1.2 km/s, 1.5 ps, 2.1%. The modes nearest Γ also stand for the longer waves that the mesh misses, so their shares, and those of the lowest frequencies, depend on the mesh. The four-phonon rates are sampled at random, so the lifetime and share of a mode that is scattered mostly that way can be far off.", "It would be 12% higher without four-phonon scattering, the same with one isotope of each element, and the same by relaxation times. Tunnelling between modes gives 97% of it, or 0.64 W/(m K), which is left out of the shares of the heat above. In grains of 100 nm, whose walls scatter every phonon, it is 0.66 W/(m K), or 100% as much. That includes 0.64 W/(m K) of tunnelling, which was calculated again with the walls' scattering added to the modes' widths. Of the heat in those grains, tunnelling aside, half is carried below 150 cm⁻¹ and nine tenths below 585, and the lowest three branches carry 35%. Tunnelling isn't calculated again for the mean values without four-phonon scattering and with one isotope of each element, but is held at 0.64 W/(m K).", "By the fitted force constants, the lowest optical mode at Γ is 28 cm⁻¹, with 57% of its kinetic energy on F (25% on F5 and 22% on F2), 29% on Sb (23% on Sb2) and 12% on Xe; and the lowest mode of the waves that double the cell, at q = (1/2, 1/2, 0), is 16 cm⁻¹, with 47% of its kinetic energy on F (17% on F5 and 12% on F2), 28% on Xe and 24% on Sb (22% on Sb2). Under 40 cm⁻¹ the fit can be off by tens of cm⁻¹, and can hide a weak instability. A mode can be low because its atoms are heavy, so these shares needn't show which atom is held most loosely.", "At 300 K its phonons are strongly damped. Heat then also shifts their frequencies, which is left out, and can change the value by a third or more.", "A separate calculation of its harmonic spectrum, by frozen waves, found no imaginary mode at its own wavevectors.", "The remaining notes are on the crystal's structure and ground state.", "Its volume ends 7% smaller than in the measured structure from which it began. The calculation leaves out thermal and zero-point expansion.", "The magnetic order is undecided, since the lowest states are too close to rank with confidence. The spins lie 8.2 Å or more apart and hardly couple, so they would be paramagnetic at all but the lowest temperatures."]}, "run_times": {"this_property": ["Drawing of randomly displaced supercells: 4 s on 4 vCPUs (AMD EPYC).", "r²SCAN+rVV10 single point, 74 runs (spin-polarised): from 18 s (81 atoms, 4 k-points) to 3.8 min (135 atoms, 12 k-points) on 16 vCPUs, summing to 77 min.", "PBEsol+U single point, 2 runs (27 atoms, 3×3×3 k-mesh, spin-polarised): 22 to 25 s each on 4 vCPUs (AMD EPYC).", "PBEsol+U search for the lowest filling of the orbitals (27 atoms, 2×2×2 k-mesh, spin-polarised, light settings): 59 s on 4 vCPUs (AMD EPYC).", "PBEsol+U relaxation, 2 runs (27 atoms, spin-polarised): 31 s (96 k-points, 2 steps) and 40 s (3×3×3 k-mesh, 11 steps) on 16 vCPUs (AMD EPYC).", "PBEsol+U single point with band energies, 2 runs (27 atoms, 96 k-points, spin-polarised): 41 s (bands at 34 k-points) and 44 s (bands at 28 k-points) on 16 vCPUs (AMD EPYC).", "PBEsol+U DFPT permittivity and Born charges with their ground state (27 atoms, 32 k-points, further k-points of its own for the field's response, spin-polarised): 57 s on 16 vCPUs (AMD EPYC).", "phono3py and FourPhonon, phonon Boltzmann transport with three-phonon scattering and randomly sampled four-phonon processes, after a fit of force constants to given forces (27 atoms, 250 three-phonon q-points): 9.6 min on 16 vCPUs (AMD EPYC).", "Together these used 24 vCPU-hours."]}}